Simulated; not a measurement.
{"formula": "Sc3CSe2", "space_group": "C2/m", "property": "band gap", "method": {"name": "HSE06, without phonons or spin–orbit coupling", "program": "dft", "known_error": "In our tests HSE06 closed several narrow gaps, of up to 0.3 eV, and an optical one of 0.75 eV. A zero can also be false where the real crystal has a lower symmetry."}, "notes": ["The calculation keeps the crystal's symmetry, so it could miss a gap that needs orbitals or charges to order, or atoms to pair."], "structure": {"cell": {"a": 6.3, "b": 10.901, "c": 6.53, "beta": 108.9}, "sites": [["Sc", "4i", 0.2999, 0, 0.7948], ["Sc", "8j", 0.2454, 0.3154, 0.7913], ["C", "4g", 0, 0.3326, 0], ["Se", "2a", 0, 0, 0], ["Se", "2d", 0, 0.5, 0.5], ["Se", "4h", 0, 0.1587, 0.5]], "relaxed_in": "r²SCAN", "starting_structure": "a guess, made by putting other elements into another crystal's structure, and relaxing or resizing it with learned potentials"}, "values": {"band_gap_eV": 0.0}, "ground_state": {"method": "r²SCAN", "program": "dft", "energy_above_hull_meV_per_atom": 0, "band_gap_eV": 0.0, "magnetic_order": "none"}, "run_times": {"this_property": ["HSE06 single point with band energies (12 atoms, 84 k-points, bands at 8 k-points): 27 s on 16 vCPUs (AMD EPYC)."]}}